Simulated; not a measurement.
{"formula": "La2Pt3ZnP4", "space_group": "P-4m2", "property": "Bader charges", "method": {"name": "r²SCAN, with Bader's analysis of the density", "program": "our DFT code", "known_error": "In our tests on over 100 crystals, our DFT code's and VASP's mean charges of an element differed by 0.01 e in the median, and by about 0.3 e at most, in perchlorates, where our DFT code's match a calculation with all the electrons."}, "notes": ["Sites are numbered by element in the order of the structure's list, and are given only where an element's atoms differ by 0.05 e or more.", "A Bader charge is not an oxidation state: in a salt it's usually smaller, and in an alloy it also counts how the atoms share the space.", "Our own script averages the atoms' charges, and gives any maximum of the density on a bond between two like atoms of a non-metal or metalloid to those atoms.", "Electrons between the atoms, as in an electride, count as an atom's unless the density has a maximum there.", "The values leave out spin–orbit coupling."], "values": {"mean_charges_e": {"La": 1.65, "Pt": -0.69, "Zn": 0.41, "P": -0.41}, "charges_of_unlike_sites_e": {"Pt1": -0.74, "Pt2": -0.67, "P1": -0.18, "P2": -0.19, "P3": -0.63}, "mean_basin_volumes_Å3": {"La": 20.3, "Pt": 20.1, "Zn": 13.3, "P": 16.7}}, "structure": {"cell": {"a": 4.379, "c": 9.445}, "sites": [["La", "2g", 0, 0.5, 0.2539], ["Pt", "1a", 0, 0, 0], ["Pt", "2g", 0, 0.5, 0.6095], ["Zn", "1b", 0.5, 0.5, 0], ["P", "1c", 0.5, 0.5, 0.5], ["P", "1d", 0, 0, 0.5], ["P", "2g", 0, 0.5, 0.8695]], "relaxed_in": "r²SCAN", "starting_structure": "a calculated one from the Alexandria database"}, "ground_state": {"method": "r²SCAN", "program": "our DFT code", "energy_above_hull_meV_per_atom": 132, "magnetic_order": "none"}, "run_times": {"this_property": ["Our DFT code, r²SCAN single point with Bader charges (10 atoms, 486 k-points): 47 s on 4 vCPUs (Intel Xeon)."]}}